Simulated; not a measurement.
{"formula": "CaGe4O9", "space_group": "C2", "property": "quasiparticle band gap", "method": {"name": "G₀W₀ from r²SCAN, without phonons or spin–orbit coupling, but for the values that name the coupling", "program": "dft", "known_error": "In our tests on 25 oxides such as SnO₂, CaO and LaAlO₃, G₀W₀ from r²SCAN missed 12 measured band gaps by 0.4 eV on average, either way, and lay 0.3 above 13 edges of absorption."}, "notes": ["For the gap with spin–orbit coupling, each band edge is moved as the coupling moves it in r²SCAN.", "Excitons absorb light below this gap: by some tens of meV in a covalent semiconductor, by up to several tenths of an eV in an oxide, and by 1 to 4 eV where molecular ions or separate groups, such as NO₂⁻ or VO₄³⁻, hold them.", "The DFT code gives the quasiparticle levels, and our own scripts extrapolate them in plane waves and k-points and interpolate them onto a denser mesh of k-points.", "Coordinates of k are in the reciprocal axes of the conventional cell."], "caution": "Some of these results are doubtful; see the notes after them.", "values": {"band_gap_eV": 6.11, "gap_type": "direct, or nearly so", "valence_top_at": "Γ", "conduction_bottom_at": "Γ", "least_direct_gap_eV": 6.11, "numerical_error_eV": 0.07, "quasiparticle_weight_at_valence_top": 0.78, "quasiparticle_weight_at_conduction_bottom": 0.85, "gap_between_the_same_states_in_r²SCAN_eV": 4.01, "gap_between_the_same_states_with_bare_exchange_eV": 13.8, "band_gap_with_spin_orbit_eV": 6.11, "least_direct_gap_with_spin_orbit_eV": 6.11}, "structure": {"cell": {"a": 7.208, "b": 11.119, "c": 4.715, "beta": 116.13}, "sites": [["Ca", "2a", 0, 0, 0], ["Ge", "2a", 0, 0.6865, 0], ["Ge", "2b", 0, 0.5105, 0.5], ["Ge", "4c", 0.2249, 0.286, 0.3173], ["O", "2a", 0, 0.2295, 0], ["O", "4c", 0.1051, 0.8168, 0.8467], ["O", "4c", 0.1441, 0.5718, 0.8755], ["O", "4c", 0.2017, 0.4211, 0.4918], ["O", "4c", 0.2218, 0.6731, 0.4023]], "relaxed_in": "r²SCAN", "starting_structure": "a calculated one from the Open Quantum Materials Database"}, "ground_state": {"method": "r²SCAN", "program": "dft", "energy_above_hull_meV_per_atom": 27, "band_gap_eV": 3.99, "magnetic_order": "none"}, "notes_on_the_results": {"notes": ["Other k-points, in another valley or along a flat band, lie so near an edge in energy that whether the gap is direct is too close to tell. Taken at face value, the valence band is 0.02 eV lower at the zone-boundary point k = (0.5, 0.5, 0) than at Γ.", "In r²SCAN the valence-band top is at a point near k = (0.45, 0, 0.31), where G₀W₀'s band is too near its own top to tell which is higher.", "On 32 k-points, with the screening and the empty bands cut off at 100 eV, G₀W₀'s gap is an unconverged 5.78 eV. Extrapolating the mesh, from 16 and 32 points, changes that by −0.01 eV. Extrapolating the basis, by runs with harder PAW files and cutoffs of up to 260 eV on a coarser mesh, and by a remainder that is fitted to higher cutoffs in small cells, changes it by +0.35 eV. The numerical error is about ±0.07 eV, mostly from the basis.", "Spin–orbit coupling changes r²SCAN's gap by under 0.02 eV."]}, "run_times": {"this_property": ["G₀W₀@r²SCAN quasiparticle energies with their ground state, 4 runs (14 atoms): from 13 s (4 k-points, 445 bands, 100 eV screening cutoff) to 60 s (4 k-points, 876 bands, 165 eV screening cutoff) on 4 vCPUs (Intel Xeon), summing to 2.4 min.", "G₀W₀@r²SCAN quasiparticle energies with their ground state, 2 runs (14 atoms): 23 s (32 k-points, 445 bands, 100 eV screening cutoff) and 40 s (4 k-points, 1,675 bands, 260 eV screening cutoff) on 16 vCPUs (AMD EPYC).", "r²SCAN single point with band energies, 2 runs (14 atoms, 60 k-points): 10 s (bands at 9 k-points) and 10 s (bands at 1 k-point) on 4 vCPUs.", "r²SCAN+SOC single point with band energies (14 atoms, 60 k-points, with a search for the band edges over many further k-points): 19 s on 16 vCPUs (AMD EPYC).", "Together these used 33 vCPU-minutes."]}}